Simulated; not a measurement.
{"defect": "interstitial O", "place": "0.3 Å into the monolayer WS₂ from interface 1, monolayer WS₂ under amorphous HfO₂", "stack": "amorphous HfO₂ on monolayer WS₂", "series": ["interstitial O in a stack of amorphous HfO₂ on monolayer WS₂, by its depth at interface 1, monolayer WS₂ under amorphous HfO₂", "interstitial O beside site 166 in a stack of amorphous HfO₂ on monolayer MoS₂, and in stacks of the same bonding, by the sheet's metal"], "model": "The clean cell has 198 atoms and is 12.7 × 11.0 Å in the plane. It repeats 6 Å of monolayer WS₂ and 13 Å of amorphous HfO₂, with no vacuum. The periodic stack alternates unstrained monolayer WS₂ with amorphous HfO₂, whose outermost O atoms are 11 Å apart, across van der Waals gaps. One S atom has a weak bond of 2.9 Å to an exposed Hf. The oxide's faces have 2.9 hydroxyl groups per nm². The oxide was melted and quenched alone, between flat walls, on the learned potential NEP89, and then annealed on the learned potential PET-MAD, while a restraint kept the film from polarising along the normal. This one was chosen from 8 that r²SCAN+rVV10 relaxed, by their energies, gaps, built-in fields and odd coordinations. It was made with Mo, of which W then replaced all. r²SCAN+rVV10 aged it by keeping whichever of 294 local disturbances lowered it without ordering the glass further, and relaxed its atoms and its period. It is one model of many possible local structures.", "method": "Plane-wave PAW DFT in our DFT code, with waves that fade out about a cutoff of 510 eV and end at 561, the one k-point (¼, ¼, ¼) and 0.01 eV of Gaussian smearing. The meta-GGA r²SCAN and the screened hybrid HSE06 each relaxed all the atoms, at a fixed lattice. In this stack r²SCAN has rVV10 and HSE06 has D3(BJ), and the others have no dispersion. In the model that corrects for periodic images, the sheet has its bulk crystal's permittivities over one layer's spacing, and a further 0.6 Å of vacuum, with smoothed edges, parts it from the insulator on each side. That width was fitted to the far atoms' potentials in 58 charged states of such stacks with glasses, and in five with h-BN. The learned potential PET-MAD, which knows no charge, relaxed 76 starts near this site and proposed 32 forms. Rough neutral single points, and then the relaxed states' orbitals, suggested which charges could be stable with the Fermi level between about -1.3 and 3.7 eV on HSE06's scale below. No charge past ±4 was tried, nor past ±2 in a cell that differs from the clean one only by an O atom or an added H. r²SCAN relaxed the likeliest forms, and some that were built by rule, with the charge +2, +1, 0, −1 or −2. In each charge that it held, it also relaxed any new form among the lowest two that another learned potential found from those forms and 32 or more distortions. That search had two rounds, whose starts and forms are counted together, repeats included. The second had more and other distortions, and handed up to twice as many forms to r²SCAN. HSE06 relaxed the lowest of them and further starts, with the charge +2, +1, 0, −1 or −2. Each charge's lowest state was then solved again, in every functional, with a free spin and a search for lower electronic states. A charge counts only if it stays at the defect. Its periodic images are removed by this study's own solution of Komsa and Pasquarello's model, with a Gaussian charge and a fitted dipole between layers of calculated permittivity, lined up at the far atoms. As a check, HSE06 relaxed each state again in a cell of twice the area, without that search. A layer's band edges are calculated apart, in the same functional on a k-mesh, and lined up by the potential at its inner atoms. They are the bulk material's, and lack a thin layer's confinement, though a monolayer's are those of the lone sheet. A crystal's have r²SCAN's shift from spin–orbit coupling, which nothing else has, and a glass's lie in the tails of its bands. No energy has vibrations or temperature.", "known_errors": "Against 10 measured levels of dangling bonds at Si and SiC under SiO₂, HSE06 was 0.58 eV off on average (28% of the gap). That failed our check, as it did no better between like cases than predicting no change. On Si its +1/0 levels were on average 0.31 eV too low (28%), and its 0/−1 levels 0.13 eV too high (12%). On SiC those of a C adatom over a second-layer C, which may not be the measured centre, were 2.01 eV too high (62%). Against 46 measured levels of main-group defects in bulk crystals, placed in the middle of such stacks' channels, HSE06 gave a value for 43, and was 0.13 eV off on average (7% of the gap). That missed our marks, but beat predicting no change between like cases. Against 24 measured levels of transition metals placed likewise, HSE06 was 0.18 eV off on average (13% of the gap). That passed our check. Against 9 measured levels in insulators, which are less surely assigned, HSE06 gave a value for 7, and was 0.54 eV off on average (8% of the insulator's calculated gap), mostly too low. That missed our marks, but beat predicting no change between like cases. Against 36 measured valence offsets at insulators, HSE06 was 0.73 eV off on average (36% of their size), mostly too low. That missed our marks, but beat predicting no change between like cases. HSE06's isotropic hyperfine couplings were a median of 22% from 9 measured ones. That missed our marks, but beat predicting no change between like cases. A 4×4 k-mesh moved r²SCAN's formation energies of seven defects by up to 0.03 eV (about 1%) in a stack on Si that is 12 Å wide, and a Si vacancy's by 0.18 eV (about 5%) in one of 11 Å. The search for forms had one round unless the method says two, and it can miss a lower one, above all in a glass. After one round, a harder search put some charge over 0.1 eV lower in r²SCAN in 18 of 70 random defects, by 0.55 eV on average (19% of those formation energies) and up to 1.3. After two, a third round did so in 8 of 50 others, by 0.47 eV on average (23% of those formation energies) and up to 1.0. A state with fewer than two unpaired electrons had our DFT code's light search for lower electronic states, and its standard one lowered none of 180 such states. In 139 defects, VASP's r²SCAN levels on the same structures differed by 0.02 eV on average (0.8% of the first layer's HSE06 gap).", "notes": ["In charge −2 the atoms ended in different forms in HSE06 and r²SCAN, so part of their difference is one of structure.", "In HSE06's charge 0 the stack has rebonded well beyond the defect, and an atom over 5 Å away has moved by over 1 Å. Its energy and levels include that rearrangement.", "In HSE06's charge 0 the whole sheet has slid along the film, as only so small a cell allows. That is in its energy.", "In HSE06's charge +1 and 0 the added atom has displaced one of the stack's own, which leaves O166 or O128 as the interstitial. ", "In HSE06's charge 0 the atoms that have moved or rebonded reach nearly or right across the cell, so that form may need its own periodic images. ", "The defect may have further levels in its own layer's wider gap, since a charge whose orbital lies in the bands of monolayer WS₂ can't be kept on it here.", "A level within about 1 eV of an edge of amorphous HfO₂ may be that of a carrier which the glass traps by itself, beside the defect.", "In charge +1 it lies 1.1 Å into the amorphous HfO₂ from interface 1, monolayer WS₂ under amorphous HfO₂.", "In charge −1 it lies 3.4 Å into the amorphous HfO₂ from interface 1, monolayer WS₂ under amorphous HfO₂.", "In charge −2 it lies 3.4 Å into the amorphous HfO₂ from interface 1, monolayer WS₂ under amorphous HfO₂.", "At a level outside the gap of monolayer WS₂, one of the two charges would in time give its carrier to those bands. It stays at the defect here, since this thin cell's gap is wider or its own atoms hold it."], "conventions": "Edges, levels and orbitals count from each functional's own valence edge of monolayer WS₂, where that layer comes nearest to the defect. A formation energy has the Fermi level there, and exchanges atoms with O₂ molecules. Atoms keep their numbers in the clean stack. The near atoms' places count from the defect's centre, with z across the layers. Each is at its periodic image nearest that, so a bond may cross the cell's edge. An IAO charge is an atom's charge in our DFT code's intrinsic atomic orbitals. A distortion leaves out any shift of the whole sheet against the film.", "band_edges_eV": {"HSE06": {"monolayer WS₂": {"valence": 0.0, "conduction": 2.07}, "amorphous HfO₂": {"valence": -1.27, "conduction": 4.29}}, "HISS": {"monolayer WS₂": {"valence": 0.0, "conduction": 2.15}, "amorphous HfO₂": {"valence": -1.72, "conduction": 4.63}}, "TASK": {"monolayer WS₂": {"valence": 0.0}, "amorphous HfO₂": {"valence": -0.73, "conduction": 4.59}}, "r²SCAN": {"monolayer WS₂": {"valence": 0.0, "conduction": 1.71}, "amorphous HfO₂": {"valence": -0.79, "conduction": 3.62}}}, "lowest held charges as the Fermi level rises through the gap of monolayer WS₂": {"HSE06": ["0", "−2"], "HISS": ["0", "−2"], "TASK": ["0", "−2"], "r²SCAN": ["0", "−2"]}, "charge_transition_levels": [{"charges": "+1/0", "eV": {"HSE06": -0.96, "HISS": -0.91, "r²SCAN": -1.23}, "against monolayer WS₂": {"under the valence edge": ["HSE06", "HISS", "TASK", "r²SCAN"]}, "in_HSE06": {"both_charges_can_be_the_lowest": true, "mass_weighted_distortion_angstrom_root_u": 28.9, "note": "The two charges differ in their bonds, so the distortion and any relaxation energy include that rebonding, which may have a barrier.", "from the edges of monolayer WS₂, eV": {"over_valence": -0.96, "under_conduction": 3.03}, "from the edges of amorphous HfO₂, eV": {"over_valence": 0.31, "under_conduction": 5.25}, "at the fixed atoms of charge +1": {"vertical_level_eV": 1.74, "relaxation_energy_eV": 2.7}}}, {"charges": "0/−1", "against monolayer WS₂": {"over the conduction edge": ["HSE06", "HISS", "TASK", "r²SCAN"]}, "in_HSE06": {"both_charges_can_be_the_lowest": false, "mass_weighted_distortion_angstrom_root_u": 15.4, "note": "The two charges differ in their bonds, so the distortion and any relaxation energy include that rebonding, which may have a barrier.", "from the edges of monolayer WS₂, eV": {"under_conduction": -0.38}, "from the edges of amorphous HfO₂, eV": {"over_valence": 3.72, "under_conduction": 1.83}}}, {"charges": "0/−2", "eV": {"HSE06": 1.34, "TASK": 1.21, "r²SCAN": 0.94}, "against monolayer WS₂": {"in the gap": ["HSE06", "HISS", "TASK", "r²SCAN"]}, "in_HSE06": {"both_charges_can_be_the_lowest": true, "mass_weighted_distortion_angstrom_root_u": 16.8, "note": "The two charges differ in their bonds, so the distortion and any relaxation energy include that rebonding, which may have a barrier.", "from the edges of monolayer WS₂, eV": {"over_valence": 1.34, "under_conduction": 0.72}, "from the edges of amorphous HfO₂, eV": {"over_valence": 2.61, "under_conduction": 2.94}}}, {"charges": "−1/−2", "against monolayer WS₂": {"in the gap": ["HSE06", "HISS", "TASK", "r²SCAN"]}, "in_HSE06": {"both_charges_can_be_the_lowest": false, "mass_weighted_distortion_angstrom_root_u": 8.5, "note": "The two charges differ in their bonds, so the distortion and any relaxation energy include that rebonding, which may have a barrier.", "from the edges of monolayer WS₂, eV": {"under_conduction": 1.83}, "from the edges of amorphous HfO₂, eV": {"over_valence": 1.51, "under_conduction": 4.05}, "at the fixed atoms of charge −1": {"vertical_level_eV": 1.82, "relaxation_energy_eV": 1.59}, "eV in a cell of twice the area": 0.23}}], "U = E(q+1) + E(q−1) − 2E(q), in eV, by q": {"0": {"TASK": 3.84, "r²SCAN": 3.09}}, "charge_states": [{"charge": "+1", "formation_energy_eV": {"HSE06": 0.29, "HISS": 0.35, "r²SCAN": 0.49}, "in_HSE06": {"net_spin_moment_mu_B": 1, "atoms": [{"atom": "O199", "bonds_angstrom": {"Hf75": 1.974, "Hf83": 2.007, "Hf69": 2.328}, "bond_angles_degrees": [94.2, 102.9, 143.7], "iao_charge": -0.76}, {"atom": "O166", "bonds_angstrom": {"O190": 1.301, "Hf69": 2.319}, "bond_angles_degrees": [118.5], "iao_charge": -0.16, "iao_charge_in_the_clean_stack": -0.76}, {"atom": "O190", "bonds_angstrom": {"O166": 1.301, "Hf89": 2.255, "Hf63": 2.412}, "bond_angles_degrees": [107.5, 112.2, 126.3], "iao_charge_in_the_clean_stack": -0.79}, {"atom": "Hf69", "bonds_angstrom": {"O160": 2.031, "O124": 2.031, "O129": 2.032, "O95": 2.168, "O166": 2.319, "O199": 2.328, "O178": 2.333}, "iao_charge": 1.58, "iao_charge_in_the_clean_stack": 1.56}, {"atom": "Hf75", "bonds_angstrom": {"O128": 1.935, "O199": 1.974, "O160": 2.05, "O143": 2.081, "O139": 2.102}, "iao_charge": 1.5, "iao_charge_in_the_clean_stack": 1.46}, {"atom": "O95", "bonds_angstrom": {"Hf52": 2.043, "Hf69": 2.168, "Hf77": 2.182}, "bond_angles_degrees": [104.9, 106.0, 148.6], "iao_charge": -0.79, "iao_charge_in_the_clean_stack": -0.81}, {"atom": "Hf83", "bonds_angstrom": {"O199": 2.007, "O108": 2.06, "O145": 2.066, "O148": 2.108, "O129": 2.126}, "iao_charge": 1.56, "iao_charge_in_the_clean_stack": 1.56}, {"atom": "Hf92", "bonds_angstrom": {"O171": 1.961, "O148": 2.031, "O144": 2.102, "O187": 2.145, "O116": 2.21, "O98": 2.283, "O145": 2.524}, "iao_charge": 1.56, "iao_charge_in_the_clean_stack": 1.55}], "new_bonds_angstrom": {"Hf69–O95": 2.17, "Hf69–O199": 2.33, "Hf75–O199": 1.97, "Hf77–O160": 2.32, "Hf83–O199": 2.01, "Hf92–O145": 2.52, "O166–O190": 1.3}, "broken_bonds_angstrom": {"Hf69–O190": 3.15, "Hf75–O95": 2.95, "Hf75–O166": 3.43, "Hf83–O166": 4.02, "Hf92–O174": 3.12}, "largest_move_of_a_host_atom_angstrom": {"within 5 Å": 2.51}, "hirshfeld_spins": {"O166": 0.56, "O190": 0.35}, "hyperfine_couplings_MHz": [{"atom": "O166", "isotope": "O-17", "isotropic": -52.8, "principal_values": [-263.9, 50.9, 54.5]}, {"atom": "O190", "isotope": "O-17", "isotropic": -35.8, "principal_values": [-165.8, 26.9, 31.3]}, {"atom": "O199", "isotope": "O-17", "isotropic": -10.0, "principal_values": [-19.3, -5.5, -5.3]}, {"atom": "Hf89", "isotope": "Hf-177", "isotropic": 6.7, "principal_values": [4.7, 4.8, 10.5]}], "localised_orbitals": [{"eV": 1.37, "spin": "down", "filling": 0.0, "share_on_the_near_atoms": 0.9, "largest_shares": {"O166": 0.52, "O190": 0.32}}], "included_correction_for_periodic_images_eV": 0.07, "near_atoms_angstrom": {"O128": [-0.35, 0.16, -0.59], "Hf75": [1.19, 0.66, 0.47], "Hf70": [-1.71, -1.19, -0.29], "O199": [1.5, -0.99, 1.51], "O127": [-0.55, -2.72, -0.56], "O99": [-1.18, 2.57, 0.64], "O126": [-1.87, -1.63, 1.63], "O143": [1.06, 1.91, 2.13], "O160": [3.01, 0.28, -0.37], "O132": [-1.11, 0.83, 2.83], "O139": [1.88, 2.54, -0.14], "O166": [2.28, -2.44, -0.53], "O155": [-3.39, 0.47, 0.1], "H191": [-3.3, 1.09, -0.64], "Hf74": [0.51, 3.57, 0.87], "S2": [1.71, -0.88, -3.19], "Hf59": [-2.62, 2.06, 1.91], "Hf69": [3.71, -1.21, 0.82], "Hf83": [1.54, -1.75, 3.37], "Hf89": [0.06, -4.11, 0.61], "O190": [2.1, -3.7, -0.26], "O95": [3.72, 0.62, 1.97], "O148": [0.79, -3.47, 2.4], "Hf77": [3.94, 0.5], "O153": [-0.25, -1.6, 4.42], "O129": [3.5, -2.09], "O108": [2.19, -0.07, 4.36], "O144": [0.01, 4.26, 2.77], "Hf52": [3.45, 1.55, 3.77], "O178": [4.49, -3.36, 0.36], "O98": [1.62, 5.36, 1.2], "O124": [5.7, -1.16, 0.42], "O145": [2.33, -3.21, 4.6], "Hf92": [1.27, -5.17], "Hf63": [3.67, -5.15, 0.85], "O187": [-0.65, -4.97, 4.35], "O116": [3.43, -5.07, 2.94], "O171": [1.92, 5.46, 5.23]}}, "higher_forms_without_the_electronic_search": {"HSE06": [{"eV_higher": 0.11, "net_spin_moment_mu_B": 1, "new_bonds_angstrom": {"Hf52–O143": 2.56, "Hf63–O168": 2.73, "Hf69–O199": 2.28, "Hf75–O99": 2.67, "Hf75–O199": 1.98, "Hf77–O160": 2.29, "Hf83–O199": 2.01, "Hf89–O166": 2.23, "Hf92–O145": 2.44, "O166–O190": 1.3}, "broken_bonds_angstrom": {"Hf63–O190": 3.0, "Hf69–O190": 3.53, "Hf75–O95": 3.1, "Hf75–O166": 3.65, "Hf83–O166": 3.58}}], "r²SCAN": [{"eV_higher": 0.06, "net_spin_moment_mu_B": 1, "new_bonds_angstrom": {"Hf58–O159": 2.44, "Hf69–O95": 2.16, "Hf69–O199": 2.31, "Hf75–O99": 2.78, "Hf75–O199": 1.97, "Hf83–O199": 2.01, "Hf89–O166": 2.25, "Hf92–O145": 2.48, "O166–O190": 1.34}, "broken_bonds_angstrom": {"Hf69–O190": 3.47, "Hf75–O95": 3.02, "Hf75–O166": 3.62, "Hf83–O166": 3.61, "Hf92–O174": 2.99}}]}}, {"charge": "0", "formation_energy_eV": {"HSE06": -0.67, "HISS": -0.56, "r²SCAN": -0.73}, "in_HSE06": {"net_spin_moment_mu_B": 0, "atoms": [{"atom": "O199", "bonds_angstrom": {"Hf70": 1.921, "Hf75": 1.936}, "bond_angles_degrees": [137.6], "iao_charge": -0.73}, {"atom": "S30", "bonds_angstrom": {"O128": 1.496, "W29": 2.33, "W41": 2.335}, "bond_angles_degrees": [88.5, 88.7, 89.0, 121.9, 125.7, 130.6], "iao_charge": 0.72, "iao_charge_in_the_clean_stack": -0.21}, {"atom": "Hf70", "bonds_angstrom": {"O199": 1.921, "O127": 1.939, "O126": 1.983, "O137": 2.129, "O128": 2.142, "O155": 2.581}, "iao_charge": 1.52, "iao_charge_in_the_clean_stack": 1.48}, {"atom": "Hf75", "bonds_angstrom": {"O199": 1.936, "O160": 1.971, "O166": 2.036, "O139": 2.104, "O95": 2.187, "O143": 2.256}, "iao_charge_in_the_clean_stack": 1.46}, {"atom": "O128", "bonds_angstrom": {"S30": 1.496, "Hf70": 2.142}, "bond_angles_degrees": [147.5], "iao_charge": -0.83, "iao_charge_in_the_clean_stack": -0.75}, {"atom": "Hf83", "bonds_angstrom": {"O145": 1.959, "O166": 1.978, "O153": 2.005, "O148": 2.104, "O108": 2.112}, "iao_charge": 1.56, "iao_charge_in_the_clean_stack": 1.56}, {"atom": "O129", "bonds_angstrom": {"Hf86": 1.97, "Hf69": 2.053, "Hf73": 2.267, "Hf63": 2.772}, "bond_angles_degrees": [80.5, 80.8, 88.2, 101.6, 102.4, 170.0], "iao_charge": -0.76, "iao_charge_in_the_clean_stack": -0.77}], "new_bonds_angstrom": {"S30–O128": 1.5, "Hf52–O143": 2.33, "Hf63–O129": 2.77, "Hf70–O199": 1.92, "Hf73–O129": 2.27, "Hf75–O199": 1.94, "Hf93–O130": 2.63}, "broken_bonds_angstrom": {"S30–Hf70": 3.5, "Hf75–O128": 4.63, "Hf83–O129": 3.23}, "largest_move_of_a_host_atom_angstrom": {"within 5 Å": 2.43, "beyond": 1.04}, "included_correction_for_periodic_images_eV": -0.01, "near_atoms_angstrom": {"O199": [0.0, 0.0, 0.0], "Hf70": [-1.33, -1.38, -0.11], "Hf75": [1.8, 0.19, 0.68], "O99": [2.42, 0.64], "O128": [-1.93, -0.51, -1.98], "O127": [-0.12, -2.86, -0.36], "O139": [2.18, 2.11, -0.09], "O126": [-1.71, -1.85], "O166": [2.06, -1.55, 1.71], "O160": [2.96, -0.69, -0.64], "O143": [1.28, 1.66, 2.32], "O132": [-1.07, 0.68, 2.87], "H191": [-3.15, 0.73, -0.55], "O155": [-3.26, 0.29, 0.3], "Hf74": [0.66, 3.18, 0.83], "S2": [1.41, -0.5, -3.26], "Hf59": [-2.59, 1.87], "S30": [-0.5, -3.47], "O137": [-2.9, -2.81, -0.32], "O95": [3.63, 0.68, 1.79], "Hf69": [3.68, -2.24, 0.34], "Hf83": [1.57], "O153": [-0.19, -1.77, 4.47], "O148": [1.02, -3.89, 2.63], "O108": [2.26, 4.33], "W1": [-0.12, -1.43, -4.85], "W41": [-1.75, 1.41, -4.82], "O129": [4.36, -2.93, 2.16], "W29": [-3.39, -1.42, -4.87], "O145": [2.76, -3.15, 4.68], "Hf63": [3.84, -5.35, 0.92], "Hf86": [4.71, -3.47, 4.02], "Hf73": [-6.3, -3.28, 1.19]}}, "higher_forms_without_the_electronic_search": {"r²SCAN": [{"eV_higher": 1.03, "net_spin_moment_mu_B": 0, "new_bonds_angstrom": {"Hf69–O199": 2.33, "Hf75–O199": 1.97, "Hf83–O199": 2.0, "Hf89–O166": 2.15, "Hf92–O145": 2.58, "O166–O190": 1.48}, "broken_bonds_angstrom": {"Hf69–O190": 3.36, "Hf75–O95": 2.86, "Hf75–O166": 3.58, "Hf83–O166": 3.59, "Hf92–O174": 3.06}}, {"eV_higher": 1.24, "net_spin_moment_mu_B": 0, "new_bonds_angstrom": {"Hf69–O95": 2.42, "Hf75–O199": 1.97, "Hf83–O199": 1.99, "O166–O190": 1.46}, "broken_bonds_angstrom": {"Hf69–O190": 2.94, "Hf75–O166": 3.49, "Hf83–O166": 4.17, "Hf92–O174": 3.02}}, {"eV_higher": 1.38, "net_spin_moment_mu_B": 0, "new_bonds_angstrom": {"Hf63–O166": 2.14, "Hf69–O95": 2.0, "Hf69–O199": 2.26, "Hf73–O166": 2.14, "Hf75–O199": 1.99, "Hf77–O160": 2.32, "Hf83–O199": 2.05, "Hf92–O145": 2.56, "O166–O178": 1.5}, "broken_bonds_angstrom": {"Hf69–O178": 3.27, "Hf69–O190": 3.84, "Hf75–O95": 3.08, "Hf75–O166": 4.9, "Hf83–O166": 3.97, "Hf92–O174": 3.05}}, {"eV_higher": 1.46, "net_spin_moment_mu_B": 0, "new_bonds_angstrom": {"Hf69–O95": 2.61, "Hf69–O199": 2.55, "Hf75–O199": 1.97, "Hf77–O160": 2.28, "Hf83–O199": 1.97, "O160–O166": 1.47}, "broken_bonds_angstrom": {"Hf75–O160": 3.03, "Hf83–O166": 4.42}}, {"eV_higher": 1.74, "net_spin_moment_mu_B": 0, "new_bonds_angstrom": {"Hf75–O199": 2.09, "Hf83–O199": 2.11, "Hf89–O166": 2.62, "O166–O199": 1.51}}, {"eV_higher": 2.18, "net_spin_moment_mu_B": 0, "new_bonds_angstrom": {"Hf56–O199": 2.14, "Hf60–O199": 2.4, "Hf89–O199": 2.74, "O126–O199": 1.48}}, {"eV_higher": 2.23, "net_spin_moment_mu_B": 0, "new_bonds_angstrom": {"Hf56–O199": 2.26, "Hf58–O159": 2.55, "Hf60–O199": 2.41, "O126–O199": 1.5}, "broken_bonds_angstrom": {"Hf70–O155": 3.18}}, {"eV_higher": 2.49, "net_spin_moment_mu_B": 0, "new_bonds_angstrom": {"Hf83–O199": 2.23, "Hf89–O199": 2.18, "O148–O199": 1.48}}]}}, {"charge": "−1", "in_HSE06": {"net_spin_moment_mu_B": 1, "atoms": [{"atom": "O199", "bonds_angstrom": {"Hf75": 2.152, "Hf83": 2.159, "Hf70": 2.249}, "bond_angles_degrees": [94.5, 110.0, 150.2], "iao_charge": -0.56}, {"atom": "O166", "bonds_angstrom": {"Hf83": 2.045, "Hf69": 2.09, "Hf75": 2.156}, "bond_angles_degrees": [96.1, 114.4, 148.0], "iao_charge": -0.63, "iao_charge_in_the_clean_stack": -0.76}, {"atom": "S30", "bonds_angstrom": {"W29": 2.392, "W41": 2.401, "W1": 2.406}, "bond_angles_degrees": [82.5, 82.7, 82.9], "iao_charge": -0.2, "iao_charge_in_the_clean_stack": -0.21}, {"atom": "Hf70", "bonds_angstrom": {"O128": 1.952, "O127": 1.967, "O126": 1.996, "O137": 2.178, "O199": 2.249, "O155": 2.265}, "iao_charge": 1.51, "iao_charge_in_the_clean_stack": 1.48}, {"atom": "Hf53", "bonds_angstrom": {"O110": 1.959, "O183": 1.999, "O124": 2.081, "O157": 2.119, "O120": 2.135}, "iao_charge": 1.6, "iao_charge_in_the_clean_stack": 1.6}, {"atom": "O155", "bonds_angstrom": {"H191": 0.965, "Hf59": 2.244, "Hf70": 2.265}, "bond_angles_degrees": [97.2, 102.2, 117.6], "iao_charge": -0.84, "iao_charge_in_the_clean_stack": -0.85}, {"atom": "Hf79", "bonds_angstrom": {"O121": 1.925, "O167": 2.027, "O170": 2.077, "O141": 2.121, "O100": 2.13, "O169": 2.44}, "iao_charge": 1.57, "iao_charge_in_the_clean_stack": 1.58}, {"atom": "O120", "bonds_angstrom": {"Hf59": 2.105, "Hf53": 2.135, "Hf88": 2.139}, "bond_angles_degrees": [100.5, 108.7, 128.0], "iao_charge": -0.81, "iao_charge_in_the_clean_stack": -0.81}], "new_bonds_angstrom": {"Hf52–O143": 2.32, "Hf63–O129": 2.5, "Hf70–O199": 2.25, "Hf73–O129": 2.18, "Hf75–O199": 2.15, "Hf83–O199": 2.16, "Hf93–O130": 2.5}, "broken_bonds_angstrom": {"S30–Hf70": 3.36, "Hf53–O155": 3.15, "Hf79–O120": 3.02, "Hf83–O129": 3.46}, "largest_move_of_a_host_atom_angstrom": {"within 5 Å": 1.26, "beyond": 0.5}, "hirshfeld_spins": {"O199": 0.56, "O166": 0.32}, "hyperfine_couplings_MHz": [{"atom": "O199", "isotope": "O-17", "isotropic": -49.5, "principal_values": [-248.0, 49.0, 50.4]}, {"atom": "O166", "isotope": "O-17", "isotropic": -56.4, "principal_values": [-174.4, 2.1, 3.1]}, {"atom": "O126", "isotope": "O-17", "isotropic": -12.5, "principal_values": [-24.8, -6.4, -6.3]}, {"atom": "O129", "isotope": "O-17", "isotropic": -8.7, "principal_values": [-16.2, -4.9, -4.8]}], "localised_orbitals": [{"eV": 1.57, "spin": "down", "filling": 0.0, "share_on_the_near_atoms": 0.92, "largest_shares": {"O199": 0.5, "O166": 0.28}}], "near_atoms_angstrom": {"O128": [0.06, 0.14, -0.53], "Hf70": [-1.2, -1.21, 0.11], "Hf75": [1.66, 0.2, 0.65], "O199": [0.32, -1.07, 1.76], "H191": [-2.56, 0.95, -0.58], "O155": [-2.8, 0.16], "O99": [-1.18, 2.52, 0.57], "O127": [-2.84, -0.42], "O139": [2.07, 2.15, -0.12], "O160": [2.88, -0.65, -0.68], "O143": [1.73, 2.29], "O126": [-1.98, -1.74, 1.87], "O132": [-1.28, 0.77, 2.88], "O166": [-1.56, 1.7], "Hf74": [0.61, 3.24, 0.8], "S30": [-1.35, -0.67, -3.21], "Hf59": [-2.65, 1.76], "S2": [1.79, -0.65, -3.22], "O137": [-2.9, -2.5, -0.32], "Hf83": [1.35, -1.95, 3.44], "Hf69": [3.6, -2.25, 0.17], "W1": [-1.56, -4.78], "W41": [-1.34, 1.19, -4.73], "O167": [-3.19, 3.94, 1.58], "O120": [-4.74, 1.69, 1.74], "O157": [-4.88, -1.75, 1.48], "O124": [5.56, -1.46, 0.29], "W29": [-2.94, -1.55, -4.76], "O183": [5.73, 1.4, -0.06], "Hf53": [-5.84, 0.05, 0.92], "O170": [-4.77, -4.41, 0.66], "O121": [-5.52, 3.79, -0.21], "O110": [6.21, 0.04, 2.78], "Hf88": [-5.45, 1.66, 3.76], "O169": [-3.85, -4.92, 3.03], "Hf79": [-5.08, 4.67, 1.44], "O100": [-5.72, 3.67, 3.21], "O141": [5.68, 5.49]}}, "higher_forms_without_the_electronic_search": {"HSE06": [{"eV_higher": 0.17, "net_spin_moment_mu_B": 1, "new_bonds_angstrom": {"Hf56–O113": 2.3, "Hf56–O199": 2.13, "Hf67–O199": 2.21, "Hf71–O104": 2.14, "Hf73–O129": 2.27, "Hf83–O199": 2.27, "Hf93–O130": 2.28}, "broken_bonds_angstrom": {"S30–Hf70": 3.32, "Hf59–O180": 3.52, "Hf67–O132": 3.95, "Hf70–O155": 3.43, "Hf71–O107": 2.93, "Hf79–O120": 3.14, "Hf83–O129": 3.22, "Hf93–O104": 2.89, "Hf94–O113": 3.38}}], "r²SCAN": [{"eV_higher": 0.13, "net_spin_moment_mu_B": 1, "new_bonds_angstrom": {"Hf56–O113": 2.31, "Hf56–O199": 2.13, "Hf67–O199": 2.21, "Hf71–O104": 2.14, "Hf73–O129": 2.29, "Hf83–O199": 2.27, "Hf93–O130": 2.29}, "broken_bonds_angstrom": {"S30–Hf70": 3.3, "Hf52–O143": 3.12, "Hf59–O180": 3.52, "Hf67–O132": 3.95, "Hf70–O155": 3.4, "Hf71–O107": 2.95, "Hf79–O120": 3.14, "Hf83–O129": 3.22, "Hf93–O104": 2.86, "Hf94–O113": 3.37}}]}}, {"charge": "−2", "formation_energy_eV": {"HSE06": 2.02, "r²SCAN": 1.15}, "in_HSE06": {"net_spin_moment_mu_B": 0, "atoms": [{"atom": "O199", "bonds_angstrom": {"Hf70": 2.063, "Hf83": 2.094, "Hf75": 2.115}, "bond_angles_degrees": [96.6, 102.9, 150.1], "iao_charge": -0.77}, {"atom": "S30", "bonds_angstrom": {"W29": 2.393, "W41": 2.398, "W1": 2.406}, "bond_angles_degrees": [82.5, 82.7, 82.9], "iao_charge": -0.2, "iao_charge_in_the_clean_stack": -0.21}, {"atom": "Hf70", "bonds_angstrom": {"O127": 1.93, "O128": 1.936, "O126": 2.004, "O199": 2.063, "O137": 2.207}, "iao_charge": 1.48, "iao_charge_in_the_clean_stack": 1.48}, {"atom": "O155", "bonds_angstrom": {"H191": 0.961, "Hf53": 2.258, "Hf59": 2.303}, "bond_angles_degrees": [105.3, 107.6, 118.1], "iao_charge": -0.84, "iao_charge_in_the_clean_stack": -0.85}, {"atom": "Hf83", "bonds_angstrom": {"O166": 2.002, "O145": 2.078, "O199": 2.094, "O153": 2.103, "O148": 2.116, "O108": 2.153}, "iao_charge": 1.56, "iao_charge_in_the_clean_stack": 1.56}, {"atom": "O129", "bonds_angstrom": {"Hf86": 1.973, "Hf69": 2.124, "Hf73": 2.126, "Hf63": 2.384}, "bond_angles_degrees": [87.5, 89.0, 91.6, 109.0, 113.2, 151.4], "iao_charge": -0.73, "iao_charge_in_the_clean_stack": -0.77}], "new_bonds_angstrom": {"Hf52–O143": 2.25, "Hf58–O159": 2.4, "Hf70–O199": 2.06, "Hf73–O129": 2.13, "Hf75–O199": 2.11, "Hf83–O199": 2.09}, "broken_bonds_angstrom": {"S30–Hf70": 3.42, "Hf70–O155": 3.17}, "largest_move_of_a_host_atom_angstrom": {"within 5 Å": 1.46, "beyond": 0.57}, "included_correction_for_periodic_images_eV": 0.18, "near_atoms_angstrom": {"O128": [0.09, 0.08, -0.56], "Hf70": [-1.02, -1.35, 0.13], "Hf75": [1.69, 0.08, 0.71], "O199": [-1.11, 1.72], "O99": [-1.22, 2.34, 0.64], "O139": [2.07, -0.09], "O127": [-0.12, -2.95, -0.47], "O160": [2.87, -0.72, -0.67], "O143": [1.14, 1.72, 2.34], "O126": [-2.14, -1.62, 1.76], "Hf74": [0.57, 3.13, 0.81], "O132": [-1.26, 0.85, 2.92], "O166": [-1.54, 1.79], "S30": [-1.37, -0.68, -3.21], "H191": [-3.44, 0.94, -0.61], "O155": [-3.58, 0.53], "S2": [1.77, -0.66, -3.21], "O137": [-2.81, -2.55, -0.36], "Hf59": [-2.74, 1.95, 1.85], "Hf83": [1.38, -1.94, 3.29], "Hf69": [3.69, -2.26, 0.21], "O148": [0.94, -3.86, 2.52], "O108": [2.07, -0.15, 4.28], "O153": [-0.34, -1.7, 4.48], "W1": [0.21, -1.57, -4.78], "W41": [-1.37, 1.18, -4.73], "Hf53": [-5.7, 0.09, 0.87], "O129": [4.38, -3.26, 1.95], "W29": [-2.96, -1.56, -4.77], "O145": [2.59, -3.07, 4.55], "Hf63": [3.79, -5.31, 0.88], "Hf86": [4.53, -3.43, 3.91], "Hf73": [6.33, -3.31, 1.1]}}, "higher_forms_without_the_electronic_search": {"r²SCAN": [{"eV_higher": 0.04, "net_spin_moment_mu_B": 0, "new_bonds_angstrom": {"Hf58–O159": 2.4, "Hf63–O129": 2.39, "Hf70–O199": 2.07, "Hf73–O129": 2.13, "Hf75–O199": 2.12, "Hf83–O199": 2.1, "Hf93–O130": 2.68}, "broken_bonds_angstrom": {"S30–Hf70": 3.39, "Hf70–O155": 3.09}}, {"eV_higher": 0.34, "net_spin_moment_mu_B": 0, "new_bonds_angstrom": {"Hf54–O105": 2.82, "Hf56–O199": 2.21, "Hf58–O159": 2.44, "Hf63–O129": 2.49, "Hf73–O129": 2.13, "Hf75–O199": 2.15, "Hf83–O199": 2.01}, "broken_bonds_angstrom": {"Hf83–O129": 3.47}}]}}], "to_add_to_HSE06's_formation_energies_eV": {"with O from amorphous HfO₂ that is in equilibrium with the element Hf": 5.25}, "charges_tried_and_not_held": {"HSE06": {"+2": "a hole lay in the stack's own filled states, wholly or in part"}, "r²SCAN": {"+2": "a hole lay in the stack's own filled states, wholly or in part"}}, "agreement_of_the_functionals": {"formation_energies_of_one_sign": "4 of 4"}, "run_times": ["r²SCAN relaxation in our DFT code (198 atoms): 143 s on 16 vCPUs (AMD EPYC).", "search of the defect's forms with the learned potential PET-MAD, 2 runs (199 atoms): 225 to 265 s each on 16 vCPUs (Intel Xeon).", "r²SCAN single point with a search for lower states in our DFT code (198 atoms): 217 s on 16 vCPUs (AMD EPYC).", "r²SCAN rough single points on the proposed forms in our DFT code, 5 runs (199 atoms): 186 to 277 s each on 16 vCPUs (AMD EPYC 9755).", "r²SCAN relaxation in our DFT code, 30 runs (198 to 199 atoms): 15 to 51 s each on one H100.", "relaxations with a learned potential, and not DFT, 7 runs (199 atoms): 8 to 26 s each on one shared H100.", "r²SCAN single point with a search for lower states in our DFT code, 7 runs (199 atoms): 15 to 18 s each on one H100.", "HSE06 relaxation in our DFT code (198 atoms): 1,190 s on 16 vCPUs (AMD EPYC).", "HSE06 single point with a search for lower states in our DFT code (198 atoms): 57 s on one H200.", "HSE06 relaxation in our DFT code, 12 runs (199 to 397 atoms): 24 to 139 s each on one H100.", "HSE06 single point with a search for lower states in our DFT code, 6 runs (199 atoms): 51 to 61 s each on one H100.", "HISS single point with a search for lower states in our DFT code, 5 runs (198 to 199 atoms): 66 to 91 s each on one H100.", "TASK single point with a search for lower states in our DFT code, 4 runs (199 atoms): 16 to 27 s each on one H100.", "TASK single point with a search for lower states in our DFT code (198 atoms): 602 s on 16 vCPUs (AMD EPYC).", "HSE06 relaxation in our DFT code (396 atoms): 54 s on one H200."]}